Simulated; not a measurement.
{"formula": "ZnTe", "space_group": "F-43m", "property": "point defect", "of": {"defect": "P on Te's site"}, "method": {"name": "HSE06 supercell at one k-point, with the atoms relaxed from where r²SCAN+rVV10 left them after a search in PBEsol, and corrected for its size, with r²SCAN+rVV10's changes of energy in a larger supercell of 128 atoms", "program": "VASP 6.6.1, with our DFT code for the band gap and the permittivities, and pydefect 0.10.1 for the correction", "known_error": "This sort of defect wasn't checked systematically, but donors' levels deeper than 0.1 eV were 0.3 eV from measured ones on average, and anion vacancies' 0.5 eV; those tests had no larger supercell and no relaxation in the hybrid. This method failed a later check on impurities of many sorts, though it would have passed without the cases in Ge. It missed 11 of 52 measured levels, and we allowed at most a fifth. With each missed one put at a band edge, it was off by 17% of the gap on average, and a guess of mid-gap by 24%. That leaves out 54 more, which it hadn't settled or hadn't been run for. Of the 33 in hosts other than Ge it missed 2, and was off by 9%, against that guess's 24%."}, "notes": ["Charges from +1 to −1 were calculated, in a supercell of 54 atoms whose images lie 12.9 Å apart. There, at one mean-value k-point, away from Γ, VASP relaxed ten defect structures with PBEsol, and then, with r²SCAN+rVV10, the best at each charge that the defect held. A relaxation stops, often at its first step in the second functional, once it is predicted to gain under 4 meV more in the first or 8 meV in the second, and that gain is counted. One that runs out of steps may have up to 50 meV left. The size correction (after Kumagai and Oba) uses a static permittivity of 10.3.", "Only the nearest neighbours are listed, so longer bonds may be left out.", "A shallow level's depth isn't the hybrid's own, since the model takes its mass and permittivity from the study in r²SCAN.", "The remaining notes are on the crystal's structure and ground state.", "The gap in r²SCAN+rVV10 is typically 20 to 30% too narrow, by our tests.", "With spin–orbit coupling a gap in r²SCAN+rVV10 is usually too narrow, so it needn't be nearer the real one than the gap without."], "caution": "Some of these results are doubtful; see the notes after them.", "structure": {"cell": {"a": 6.082}, "sites": [["Zn", "4a", 0, 0, 0], ["Te", "4c", 0.25, 0.25, 0.25]], "relaxed_in": "r²SCAN+rVV10", "starting_structure": "a measured one from the Crystallography Open Database"}, "values": {"host_band_gap_eV": 2.32, "stable_charges": [0, -1], "transition_levels": [{"charges": "0/-1", "above_valence_band_eV": 0.07, "below_conduction_band_eV": 2.24, "kind": "shallow acceptor"}]}, "measured": ["Measured on ZnTe (F-43m): defect level above the valence band 63.5 meV (for P, acceptor).", "Measured on ZnTe (F-43m): defect level above the valence band 63 meV (for P, acceptor, anion site)."], "ground_state": {"method": "r²SCAN+rVV10", "program": "our DFT code", "energy_above_hull_meV_per_atom": 0, "magnetic_order": "none"}, "notes_on_the_results": {"notes": ["VASP then relaxed the perfect cell and three of the defect's structures in HSE06, on the same lattice but without dispersion forces. The perfect cell's atoms hardly moved. The valence-band top is the perfect cell's highest level, moved by r²SCAN's step from its k-point to the true top, and the gap of 2.3 eV is HSE06's by our DFT code. These values leave out spin–orbit coupling, which narrows the ground state's gap by 0.28 eV.", "With r²SCAN+rVV10, VASP also relaxed the states that are stable or nearly so in a larger supercell, of 128 atoms whose images lie 17.2 Å apart, and corrected them likewise. That changed their energies by −0.02 eV at −1. HSE06 wasn't run in that cell, and its energies at those charges are given the same changes.", "As the Fermi level rises through the gap, the defect's charge goes from 0 to −1. (0/−1) is shallow: no deeper state of its hole was found, and a hydrogen-like model with a calculated band mass of 0.59 free-electron masses binds it by roughly 0.075 eV. No positive state was found to be stable in the gap (though the crossing (+1/−1) lies only 0.20 eV inside the valence band).", "Counting from the valence-band top, the study from r²SCAN+rVV10's energies, in the same gap, has (0/−1) shallow, about 0.075 eV from the valence-band top by a hydrogen-like model.", "At a charge of −1, it has 4 Zn at 2.32 Å, where Te had 4 Zn at 2.63 Å.", "At a charge of +1 it can rearrange, but the best such structure that was found misses being stable by 0.47 eV where it comes nearest: it has 3 Zn at 2.37 Å and 1 Te at 2.55 Å, where Te had 4 Zn at 2.63 Å (of which 1 Zn is now 3.80 Å away), and lies 0.9 Å off the site, and one Te atom has moved 0.9 Å towards the defect's site.", "In HSE06 some of the charge is in a band at a charge of 0, so that state is left out.", "The defect's own relaxation in HSE06 gained 0.01 eV at +1 and 0.00 eV at −1.", "These further numbers aren't settled. A state at a charge of 0 isn't counted, since some of the charge is in a band. If it is counted, then by HSE06's own states, at +1, 0 and −1, (0/−1) lies 0.19 eV above the valence-band top. The energy of so spread a hole depends on the cell. At its one k-point, the perfect crystal's highest filled level lies 0.08 eV below the valence-band top, and the hole gains up to 0.09 eV by exchange with itself.", "The functionals r²SCAN+rVV10, HSE06 and DD-RSH-CAM agree that this defect can turn negative (an acceptor level), and that it is stable at a charge of 0 and −1. A level counts here however deep it is, and needn't dope the crystal. The one level that can be compared is (0/−1): r²SCAN+rVV10, HSE06 and DD-RSH-CAM make it shallow by the same hydrogen-like model, and differ by under 1% of the gap. These results aren't independent: each hybrid starts from r²SCAN+rVV10's structures and spins and tries no other charge, and r²SCAN+rVV10 takes HSE06's band edges."]}, "run_times": {"this_property": ["Our DFT code, r²SCAN single point, 2 runs (2 atoms): 4 s (6×6×6 k-mesh) and 5 s (9×9×9 k-mesh) on 4 vCPUs (AMD EPYC).", "Our DFT code, r²SCAN single point with band energies, 3 runs (2 atoms): from 3 s (6×6×6 k-mesh, bands at 9 k-points) to 4 s (6×6×6 k-mesh, bands at 45 k-points) on 4 vCPUs (AMD EPYC), summing to 10 s.", "Our DFT code, HSE06 single point with band energies (2 atoms, 6×6×6 k-mesh, bands at 3 k-points): 14 s on 16 vCPUs (AMD EPYC).", "Our DFT code, r²SCAN DFPT Γ-point phonons, permittivity and Born charges with their ground state (2 atoms, 7×7×7 k-mesh, further k-points of its own for the field's response): 13 s on 4 vCPUs (AMD EPYC).", "pydefect, finite-size charge corrections, 12 runs: 1 to 2 s each on 4 vCPUs, summing to 23 s.", "Its runs, timed or not, include those on the perfect crystal, and the semilocal search for the defect's structures."]}}